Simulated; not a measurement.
{"material": "amorphous Hf₈₃Al₁₇ oxide", "family": "amorphous high-κ oxides", "design": {"base": "Hf", "second": "Al", "second_percent": 17, "third": null, "third_percent": 0, "fourth": null, "fourth_percent": 0, "nitrogen": 0}, "nominal_atomic_percent": {"Al": 5.83, "Hf": 28.47, "O": 65.69}, "method": "One cell of this glass, which learned potentials quenched from the melt and DFT then relaxed. One cell's values scatter about the glass's. Springs kept the hot anions from pairing. So fast a quench leaves more disorder than a real glass has, and the composition may really crystallise or unmix. VASP then calculated the cells in r²SCAN+rVV10 at one k-point, without spin. A cell counts as relaxed if no force is over 0.15 eV/Å. A learned potential proposes how the ions follow a strain or a field, and directions in which it slides are pinned. That can leave one cell's modulus a fifth too high. The moduli are Voigt's averages, an upper bound. Neighbours are counted within 1.32 times the cation's usual distance to its three nearest anions, and their means are over the cations. The mean bond length averages each kind of bond's median. The formation energy is from the elements' crystals and molecules, whose runs had their own cutoff and k-meshes, with no correction. The electrons' responses are plain r²SCAN's. The spectrum is of independent electrons on a finer mesh, with the empty bands raised by HSE06's shift. Tauc's line is fitted where α is 30,000 to 200,000 per cm, and no gap is given where it ends well below the cells' lowest transitions. The index is at 633 nm, from ε∞ in a finite field, with that spectrum's dispersion.", "check_against_measurements": {"summary": "Against measurements on dense films and bulk glasses of oxides and oxynitrides, this method's mean error, and its root-mean-square error in a change, were: density 1% low and 5% (45 cases); Young's modulus 18% low and 21% (29 cases); index 1% high and 3% (34 cases); dielectric constant κ 3% low and 37% (76 cases); Tauc gap 13% low and 23% (31 cases, and 1 with no value). Over amorphous materials of all sorts, they were 1% high and 2% for 50 bond lengths, and 1% high and 13% for 53 coordination numbers. No formation energy or thermal conductivity was compared.", "properties": {"density": {"bar": "met", "least_change_taken_as_resolved": "12%"}, "Young's modulus": {"bar": "missed, with an error in a change of 21% (23% among films), against a bar of 11% and 64% for predicting no change", "least_change_taken_as_resolved": "26%"}, "refractive index": {"bar": "missed, with an error in a change of 4.1% among films, against a bar of 3.5% and 19% for predicting no change", "least_change_taken_as_resolved": "7%"}, "dielectric constant κ": {"bar": "missed, with an error in a change of 37% (45% among films), against a bar of 15% and 90% for predicting no change", "least_change_taken_as_resolved": "57%"}, "Tauc gap": {"bar": "missed, with an error in a change of 23%, against a bar of 9% and 39% for predicting no change", "least_change_taken_as_resolved": "26%"}, "mean bond length": {"bar": "missed, with an error in a change of 2.7% among films, against a bar of 2% and 22% for predicting no change", "least_change_taken_as_resolved": "4%"}, "mean coordination number": {"bar": "missed, with an error in a change of 13% (15% among films), against a bar of 10% and 69% for predicting no change", "least_change_taken_as_resolved": "17%"}}}, "atoms_in_the_cell": {"Al": 6, "Hf": 29, "O": 67}, "density_g_per_cm3": 8.546, "youngs_modulus_gpa": 149.093, "mean_coordination": 6.0, "mean_bond_length_angstrom": 2.057, "formation_energy_ev_per_atom": -3.649, "bulk_modulus_gpa": 137.066, "shear_modulus_gpa": 56.53, "failures": [], "structure_from_the_learned_potential": {"cubic_cell_side_angstrom": 10.779, "positions_angstrom": {"Al": [[8.571, 8.408, 5.942], [7.749, 5.881, 4.3], [5.709, 10.207, 4.766], [3.139, 10.074, 1.271], [5.942, 7.746, 5.829], [3.508, 5.568, 6.19]], "Hf": [[3.242, 4.146, 2.881], [9.323, 3.909, 6.608], [7.289, 6.422, 8.782], [0.196, 9.915, 0.541], [5.802, 1.755, 1.88], [7.196, 2.354, 4.65], [2.04, 3.874, 8.199], [5.157, 7.49, 2.757], [8.124, 9.823, 3.001], [8.782, 7.057, 1.099], [9.202, 2.063, 1.915], [1.347, 6.912, 10.33], [1.334, 1.448, 3.088], [10.191, 4.714, 3.305], [5.944, 3.433, 8.053], [5.755, 0.238, 7.719], [2.598, 9.714, 4.769], [4.295, 5.832, 10.328], [3.095, 2.158, 0.105], [0.339, 6.767, 5.609], [9.832, 0.353, 5.511], [2.43, 0.701, 7.508], [1.643, 6.951, 2.588], [7.793, 1.028, 10.066], [3.783, 8.419, 7.872], [10.236, 9.591, 8.216], [6.103, 8.722, 0.024], [4.078, 2.648, 5.607], [10.002, 4.145, 10.153]], "O": [[3.896, 10.324, 8.598], [9.918, 3.962, 1.411], [1.802, 7.877, 4.51], [7.056, 8.938, 4.829], [10.733, 6.569, 0.981], [10.556, 3.581, 8.148], [4.492, 8.938, 4.227], [6.15, 6.581, 4.379], [1.7, 8.57, 1.262], [2.719, 2.537, 3.984], [0.94, 5.098, 9.617], [4.45, 6.99, 6.498], [2.597, 10.545, 2.904], [8.63, 0.875, 3.876], [7.125, 1.744, 8.258], [7.467, 2.793, 2.616], [5.883, 5.065, 9.271], [3.638, 0.493, 5.707], [8.892, 2.082, 6.094], [1.946, 0.151, 0.228], [9.531, 10.444, 9.891], [8.881, 6.749, 5.303], [3.804, 4.566, 4.805], [6.351, 0.73, 5.788], [4.291, 0.706, 0.926], [1.399, 4.9, 2.869], [0.938, 0.272, 4.78], [3.964, 4.292, 7.341], [0.587, 8.637, 9.608], [1.847, 5.818, 6.729], [8.7, 5.608, 10.158], [8.707, 10.012, 6.928], [7.833, 4.65, 7.746], [8.225, 4.22, 4.705], [7.262, 7.486, 7.074], [10.673, 4.771, 5.4], [10.485, 2.653, 3.509], [2.058, 1.999, 9.096], [9.305, 2.279, 10.536], [5.527, 6.497, 0.987], [6.065, 3.386, 6.096], [7.867, 0.442, 1.3], [10.699, 6.694, 3.599], [6.203, 0.03, 3.156], [3.011, 6.995, 9.13], [9.52, 8.878, 1.665], [4.563, 1.867, 7.735], [7.039, 8.335, 1.931], [6.49, 10.25, 9.544], [3.578, 6.374, 3.073], [7.853, 7.868, 10.192], [0.391, 0.293, 7.361], [1.887, 2.675, 1.515], [2.306, 9.283, 6.837], [9.479, 9.353, 4.569], [10.227, 7.943, 6.999], [4.425, 3.332, 1.463], [3.404, 4.001, 9.842], [4.444, 8.859, 1.248], [10.613, 0.572, 1.903], [6.392, 2.24, 10.757], [8.391, 5.852, 2.649], [2.686, 6.104, 0.802], [5.347, 9.272, 6.704], [5.409, 7.596, 9.291], [2.184, 2.533, 6.622], [5.28, 2.4, 3.877]]}}, "structure_relaxed_by_dft": {"cubic_cell_side_angstrom": 10.759, "positions_angstrom": {"Al": [[8.551, 8.386, 5.942], [7.723, 5.859, 4.302], [5.679, 10.195, 4.759], [3.136, 10.051, 1.263], [5.927, 7.736, 5.813], [3.501, 5.559, 6.168]], "Hf": [[3.234, 4.15, 2.856], [9.296, 3.903, 6.607], [7.268, 6.412, 8.77], [0.192, 9.893, 0.541], [5.796, 1.768, 1.868], [7.187, 2.34, 4.637], [2.031, 3.872, 8.176], [5.164, 7.479, 2.751], [8.115, 9.808, 3.007], [8.756, 7.039, 1.101], [9.187, 2.06, 1.903], [1.356, 6.908, 10.325], [1.33, 1.455, 3.091], [10.164, 4.705, 3.316], [5.916, 3.422, 8.056], [5.752, 0.238, 7.698], [2.589, 9.692, 4.757], [4.291, 5.809, 10.322], [3.097, 2.141, 0.089], [0.328, 6.762, 5.6], [9.82, 0.353, 5.517], [2.434, 0.7, 7.492], [1.635, 6.931, 2.59], [7.778, 1.034, 10.033], [3.778, 8.396, 7.862], [10.187, 9.576, 8.213], [6.097, 8.716, 0.021], [4.081, 2.646, 5.586], [9.998, 4.16, 10.16]], "O": [[3.894, 10.301, 8.583], [9.914, 3.955, 1.419], [1.806, 7.854, 4.507], [7.043, 8.929, 4.813], [10.706, 6.537, 0.98], [10.538, 3.59, 8.138], [4.479, 8.918, 4.21], [6.134, 6.568, 4.381], [1.699, 8.53, 1.236], [2.729, 2.527, 3.962], [0.956, 5.094, 9.605], [4.441, 6.98, 6.488], [2.564, 10.508, 2.886], [8.633, 0.871, 3.86], [7.117, 1.741, 8.229], [7.46, 2.795, 2.608], [5.873, 5.056, 9.265], [3.652, 0.481, 5.686], [8.885, 2.073, 6.087], [1.951, 0.146, 0.214], [9.514, 10.452, 9.889], [8.864, 6.726, 5.295], [3.8, 4.56, 4.786], [6.344, 0.732, 5.773], [4.292, 0.694, 0.938], [1.391, 4.89, 2.883], [0.947, 0.278, 4.782], [3.965, 4.288, 7.32], [0.559, 8.614, 9.592], [1.844, 5.809, 6.717], [8.673, 5.6, 10.151], [8.667, 9.992, 6.923], [7.809, 4.653, 7.737], [8.21, 4.204, 4.701], [7.246, 7.481, 7.059], [10.653, 4.764, 5.406], [10.466, 2.644, 3.51], [2.045, 1.988, 9.07], [9.265, 2.305, 10.51], [5.545, 6.493, 0.978], [6.062, 3.369, 6.09], [7.834, 0.454, 1.288], [10.669, 6.684, 3.591], [6.195, 0.044, 3.156], [3.007, 6.975, 9.126], [9.511, 8.865, 1.669], [4.546, 1.859, 7.72], [7.033, 8.321, 1.933], [6.492, 10.227, 9.514], [3.58, 6.368, 3.062], [7.846, 7.866, 10.174], [0.379, 0.282, 7.349], [1.895, 2.673, 1.505], [2.302, 9.273, 6.821], [9.476, 9.324, 4.576], [10.19, 7.917, 7.007], [4.424, 3.337, 1.44], [3.409, 3.975, 9.806], [4.433, 8.834, 1.241], [10.6, 0.583, 1.885], [6.346, 2.239, 10.699], [8.366, 5.84, 2.655], [2.683, 6.054, 0.815], [5.332, 9.257, 6.682], [5.396, 7.585, 9.273], [2.187, 2.525, 6.6], [5.274, 2.4, 3.857]]}}, "run_times": ["melt and quench on the learned potential PET-MAD-S 1.6, 4 runs (99 to 102 atoms): 5,685 to 7,754 s each on 4 vCPUs (AMD EPYC).", "r²SCAN+rVV10 relaxation in VASP, 6 runs (99 to 102 atoms): 296 to 862 s each on 16 vCPUs (AMD EPYC, Intel Xeon).", "r²SCAN response to a field in VASP, 4 runs (99 to 102 atoms): 905 to 1,608 s each on 16 vCPUs (AMD EPYC, Intel Xeon).", "r²SCAN+rVV10 force constants in VASP, 4 runs (99 to 102 atoms): 499 to 977 s each on 16 vCPUs (AMD EPYC).", "r²SCAN+rVV10 elastic constants in VASP, 6 runs (99 to 102 atoms): 749 to 1,964 s each on 16 vCPUs (AMD EPYC, Intel Xeon).", "HSE06 levels in VASP, 4 runs (99 to 102 atoms): 165 to 291 s each on 16 vCPUs (AMD EPYC, Intel Xeon).", "r²SCAN optical spectrum in VASP, 4 runs (99 to 102 atoms): 588 to 995 s each on 16 vCPUs (AMD EPYC, Intel Xeon).", "melt and quench on the learned potential PET-MAD-S 1.6 (with VASP's single points, to correct its pressure), 2 runs (102 atoms): 5,303 to 6,461 s each on 4 vCPUs (Intel Xeon)."]}